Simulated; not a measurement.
{"formula": "In(NO3)3", "space_group": "Cc", "property": "point defect", "of": {"defect": "Ni on In's site"}, "method": {"name": "r²SCAN supercell at one k-point, searched from several starting structures in PBEsol, corrected for its size, and set against HSE06's band edges", "program": "VASP 6.6.1, with our DFT code for the band edges and the permittivity, and pydefect 0.10.1 for the correction", "known_error": "Twenty-nine levels of Ti to Cu, nearly all in tetrahedral semiconductors, were 0.2 eV from measured ones on average, but both in gaps of over 3.5 eV were 0.8 too high; formation energies were 0.5 eV off for Schottky and Frenkel pairs, nearly all in halides, and a like calculation of neutral oxygen vacancies was 0.8 eV off."}, "notes": ["Charges from +1 to −3 were calculated, in a supercell of 104 atoms whose images lie 11.7 Å apart. There, at one mean-value k-point, away from Γ, VASP relaxed 27 defect structures with PBEsol, and then, with r²SCAN, the best at each charge that the defect held. A relaxation stops, often at its first step in the second functional, once it is predicted to gain under 4 meV more in the first or 8 meV in the second, and that gain is counted. One that runs out of steps may have up to 50 meV left. The size correction (after Kumagai and Oba) uses a static permittivity of 4.3 to 5.6 by axis.", "Only the nearest neighbours are listed, so longer bonds may be left out.", "The remaining notes are on the crystal's structure and ground state.", "The gap in r²SCAN is typically 20 to 30% too narrow, by our tests."], "caution": "Some of these results are doubtful; see the notes after them.", "structure": {"cell": {"a": 13.713, "b": 7.641, "c": 8.842, "beta": 122.23}, "sites": [["In", "4a", 0, 0.2292, 0], ["N", "4a", 0.0294, 0.4918, 0.7616], ["N", "4a", 0.2309, 0.162, 0.1845], ["N", "4a", 0.4321, 0.4388, 0.6996], ["O", "4a", 0.0424, 0.3321, 0.8116], ["O", "4a", 0.0559, 0.3864, 0.3635], ["O", "4a", 0.1615, 0.0593, 0.0649], ["O", "4a", 0.1908, 0.2958, 0.2156], ["O", "4a", 0.3361, 0.1312, 0.2678], ["O", "4a", 0.3648, 0.3312, 0.5858], ["O", "4a", 0.4074, 0.5103, 0.8023], ["O", "4a", 0.4879, 0.0118, 0.5952], ["O", "4a", 0.5246, 0.4723, 0.7075]], "relaxed_in": "r²SCAN", "starting_structure": "a calculated one from the Alexandria database"}, "values": {"stable_charges": null, "transition_levels": null, "formation_energy_with_fermi_level_at_valence_band_top_eV": null, "formation_energy_with_fermi_level_in_mid_gap_eV": null}, "ground_state": {"method": "r²SCAN", "program": "our DFT code", "energy_above_hull_meV_per_atom": 0, "magnetic_order": "none"}, "notes_on_the_results": {"notes": ["The band edges are HSE06's, by our DFT code, 5.3 eV apart. Aligned by the mean electrostatic potential, HSE06's valence-band top lies 0.97 eV below r²SCAN's, and its conduction-band bottom 0.54 eV above r²SCAN's, whose gap is 3.79 eV with the supercell's settings. Unless it is said below, a deep level stays put while those edges move, so its depth changes by that edge's shift.", "The defect's levels aren't settled, since at a charge of +1, 0, −2 and −3 a run didn't finish or didn't settle, and at a charge of −1 the whole cell rearranged. Started from the same rearrangement, the perfect supercell gains nothing that matters in PBEsol, so the rearrangement is the defect's own, and reaches too far for this cell.", "The study goes on without counting those runs of the defect, so none of the numbers below is settled. That leaves no calculated state at a charge of −2 and −3, though one there may be stable. It may lie far lower, so any formation energy below may be far too high, and any charge beyond those that were calculated is a guess. As the Fermi level rises through the gap, the defect's charge goes from +1 to 0, then −1. (+1/0) lies 0.94 eV above the valence-band top and 4.36 eV below the conduction-band bottom. (0/−1) lies 3.31 eV above the valence-band top and 1.99 eV below the conduction-band bottom.", "At a charge of −1, it has 4 O at 1.84 to 1.90 Å, where In had 8 O at 2.18 to 2.39 Å (of which 4 O are now 2.94 to 3.57 Å away), and lies 1.5 Å off the site, and 3 O atoms have moved 0.8 to 1.0 Å off their sites. At a charge of 0, with one unpaired electron and 75% of the atoms' spin on one Ni, it has 6 O at 1.90 to 2.10 Å, where In had 8 O at 2.18 to 2.39 Å (of which 2 O are now 2.92 to 3.12 Å away), and lies 0.4 Å off the site, and 4 O atoms have moved 0.6 to 0.7 Å off their sites. At a charge of +1, it has 6 O at 1.88 to 1.97 Å, where In had 8 O at 2.18 to 2.39 Å (of which 2 O are now 2.93 to 3.13 Å away), and lies 0.4 Å off the site, and 3 O atoms have moved 0.6 to 0.8 Å off their sites.", "Formation energy, not settled: 1.29 eV with the Fermi level in mid-gap (0.35 eV at the valence-band top and −0.70 eV at the conduction-band bottom), with chemical potentials, counted from the elements at 0 K, of −2.97 eV for Ni and −4.63 eV for In, in equilibrium with solid In₂O₃ from the Materials Project and solid Ni(NO₃)₂ from the Materials Project. By these energies the crystal can't form from N₂ and O₂ at 1000 K and 1 bar (−1.03 eV for N and −1.10 eV for O), so the growth that needs the least of those gases is taken, whether or not it is the best. Where the energy is below zero, the defect would form until it had moved the Fermi level.", "At a charge of −1 the defect can capture a hole from the valence-band top, which frees 3.31 eV. Its luminescence isn't settled, since its levels aren't, so these numbers are only for information. The atoms then rearrange, by 19.7 amu^½ Å in mass-weighted distance, and give 1.80 eV to phonons, so the emission peaks at 1.52 eV. Of that relaxation, 0.35 eV is the correction for the cell's size, mostly for the ions' polarisation beyond it. The motion and its forces are only those within the cell. An atom moves by 1.5 Å or more, so that distance is too long if a like site lies nearer. By the forces that set off that motion, the phonons' mean energy is 37 meV, and so the Huang–Rhys factor is 48. That makes the band 0.61 eV wide at half its height in the cold, and 0.78 eV at 300 K. The two states' parabolas cross 0.32 eV up, which is the classical barrier to capture without light. Any error in HSE06's gap passes into these energies.", "At a charge of +1, 0, −1, −2 and −3 at least one starting structure didn't settle, or rearranged the whole cell, and is left out. Where Ni has a partly filled d or f shell, its levels are less sure, since r²SCAN misplaces such a shell. Not every starting structure settled in the search for a distortion that traps a hole at a charge of −1, so a lower state at a charge of 0 may have been missed.", "These further numbers aren't settled. Another state at a charge of −1 isn't counted, since the whole cell rearranged. If it is counted, then by r²SCAN's own states, at +1, 0 and −1, (0/−1) lies 2.32 eV below the conduction-band bottom. At a charge of 0 the search for a trapped hole found one that is bound by 3.11 eV, but its level reached the gap's other edge, where this method can't follow it. The distortion that traps the hole costs 0.82 eV, so that its light would peak at 1.38 eV.", "The remaining notes are on the crystal's structure and ground state.", "The crystal's relaxation moved far from the starting structure."]}, "run_times": {"this_property": ["Our DFT code, r²SCAN single point (26 atoms, 3×3×3 k-mesh): 17 s on 4 vCPUs (AMD EPYC).", "Our DFT code, HSE06 single point with band energies (26 atoms, 16 k-points, bands at 1 k-point): 93 s on 16 vCPUs (AMD EPYC).", "Our DFT code, r²SCAN single point with band energies (26 atoms, 60 k-points, bands at 4 k-points): 12 s on 16 vCPUs (AMD EPYC).", "Our DFT code, r²SCAN DFPT Γ-point phonons, permittivity and Born charges with their ground state (26 atoms, 3×3×3 k-mesh, further k-points of its own for the field's response): 82 s on 16 vCPUs (AMD EPYC).", "pydefect, finite-size charge corrections, 22 runs: 2 to 4 s each on 4 vCPUs, summing to 52 s.", "Its runs, timed or not, include those on the perfect crystal, and any on an element, but not those behind its hull of competing phases."]}}